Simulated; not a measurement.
{"formula": "Cd5OS4", "space_group": "I-4m2", "property": "point defect", "of": {"defect": "S vacancy", "site": ["S", "4f", 0, 0.5, 0.0543]}, "method": {"name": "HSE06 supercell at one k-point, with the atoms held where r²SCAN left them after a search in PBEsol, and corrected for its size", "program": "VASP 6.6.1, with our DFT code for the band gap and the permittivities, our DFT code for the step to the valence-band top, and pydefect 0.10.1 for the correction", "known_error": "Seven anion vacancies' levels were 0.5 eV from measured ones on average. Any check of this hybrid's levels against measurement, here or in the notes, used r²SCAN's step from the supercell's highest filled level to the valence-band top. None was repeated with the hybrid's own step, which is used here. That step is calculated in our DFT code, and is taken to be the same in VASP."}, "notes": ["The remaining notes are on the crystal's structure and ground state.", "The gap of an oxide of Zn, Cd, In or tetravalent Sn in r²SCAN is often half the real one."], "caution": "Some of these results are doubtful; see the notes after them.", "structure": {"cell": {"a": 4.093, "c": 27.639}, "sites": [["Cd", "2a", 0, 0, 0], ["Cd", "4e", 0, 0, 0.2165], ["Cd", "4e", 0, 0, 0.3913], ["O", "2c", 0, 0.5, 0.25], ["S", "4f", 0, 0.5, 0.0543], ["S", "4f", 0, 0.5, 0.6627]], "relaxed_in": "r²SCAN", "starting_structure": "a calculated one, made by putting other elements into a structure from the Materials Project or the Crystallography Open Database and relaxing it with the learned potential PET-OMat"}, "values": {"host_band_gap_eV": 1.74, "stable_charges": [2, 0], "further_charges_may_be_stable": true, "transition_levels": [{"charges": "+2/0", "above_valence_band_eV": 1.42, "below_conduction_band_eV": 0.32}]}, "ground_state": {"method": "r²SCAN", "program": "our DFT code", "energy_above_hull_meV_per_atom": 48, "magnetic_order": "none"}, "notes_on_the_results": {"notes": ["Charges from +2 to 0 were calculated, in a supercell of 90 atoms whose images lie 12.3 Å apart. There, at one mean-value k-point, away from Γ, VASP relaxed eight defect structures with PBEsol, and then, with r²SCAN, the best at each charge that the defect held. A relaxation stops, often at its first step in the second functional, once it is predicted to gain under 4 meV more in the first or 8 meV in the second, and that gain is counted. One that runs out of steps may have up to 50 meV left. The size correction (after Kumagai and Oba) uses a static permittivity of 9.7 to 10.2 by axis. Of two sites it is on the one that is lowest at a charge of +2, by 0.06 eV in PBEsol. Its other charges were started only there, and on another site its levels may differ.", "VASP then ran HSE06 on two of the defect's structures and on the perfect cell, with the atoms held. Those are the states that were stable in r²SCAN or might become so, and the hybrid hasn't tested any other charge. The valence-band top is the perfect cell's highest level, moved by HSE06's own step from its k-point to the true top, and the gap of 1.7 eV is HSE06's by our DFT code. The step from the perfect cell's highest filled level to the valence-band top is 0.10 eV, by two HSE06 runs in our DFT code on r²SCAN's structures: the perfect supercell at its one k-point, and the crystal's own cell on a k-mesh. Having only one k-point shifts that level, usually downwards through the exact exchange, and counting the step from it cancels that error.", "As the Fermi level rises through the gap, the defect's charge goes from +2 to 0. (+2/0) lies 1.42 eV above the valence-band top and 0.32 eV below the conduction-band bottom. No negative state was found to be stable in the gap.", "Counting from the valence-band top, the study from r²SCAN's energies, in the same gap, has (+2/0) at 1.28 eV.", "At a charge of +2, its 4 nearest Cd (at first 2.54 Å away) move about 0.65 Å outwards. At a charge of 0, its 4 nearest Cd (at first 2.54 Å away) move about 0.45 Å inwards.", "No run was made at a negative charge, since the search stops where PBEsol shows no level of the defect's own for more electrons, so such a state isn't ruled out.", "The study in r²SCAN has these doubts, which the hybrid hasn't tested. With the Fermi level at the valence-band top, O on S's site and a distant vacancy of O together may cost less, so there this vacancy may turn into such a pair.", "Separate calculations, on this crystal or similar ones, suggest that, at a charge of +2 or 0, the vacancy may have a lower structure than this search found, in which an atom of another element has left its own site for the empty one. So the values that this is estimated to change most aren't given, and others may be off by some tenths of an eV. The other values and notes are for the structures that were found, which may persist behind a barrier that wasn't calculated."]}, "run_times": {"this_property": ["Our DFT code, r²SCAN single point (10 atoms, 49 k-points): 9 s on 4 vCPUs (AMD EPYC).", "Our DFT code, HSE06 single point with band energies (10 atoms, 81 k-points, bands at 1 k-point): 65 s on 16 vCPUs (AMD EPYC).", "Our DFT code, r²SCAN single point with band energies (10 atoms, 147 k-points, bands at 4 k-points): 14 s on 4 vCPUs (AMD EPYC).", "Our DFT code, r²SCAN DFPT Γ-point phonons, permittivity and Born charges with their ground state (10 atoms, 128 k-points, further k-points of its own for the field's response): 92 s on 16 vCPUs (AMD EPYC).", "pydefect, finite-size charge corrections, 7 runs: 2 to 3 s each on 4 vCPUs (AMD EPYC), summing to 16 s.", "Our DFT code, HSE06 single point of the perfect supercell for the step to the valence-band top (90 atoms, 1 k-point): 2.4 min on 16 vCPUs (Intel Xeon).", "Our DFT code, HSE06 single point with band edges for the step to the valence-band top (10 atoms, 72 k-points): 71 s on 16 vCPUs (Intel Xeon).", "Its runs, timed or not, include those on the perfect crystal, and the semilocal search for the defect's structures."]}}